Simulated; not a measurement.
{"formula": "V4GeC2P", "space_group": "P-6m2", "property": "relaxed structure and formation energy", "method": {"name": "r²SCAN", "program": "dft", "known_error": "On alloys and other crystals with few anions or none in our tests, it missed measured formation enthalpies by 0.05 eV per atom and volumes by 1.5% on average. Its competing phases and elements may have used any of our builds. Put on one zero, their energies agreed within 0.13 meV per atom in nine of ten, but about one magnetic run in fifty ended in another state."}, "notes": ["A learned potential took the relaxation's first steps, and DFT finished it. No distortion of lower symmetry was looked for, except any that an order of spins or orbitals brings, so the crystal may be unstable against one.", "The hull is built from a list of measured and predicted phases of these elements, in the same method. Most of those were relaxed by a learned potential and then loosely by DFT, which in a few left the potential's cell as it was.", "In our tests the cohesive energies of 22 transition metals missed by 0.4 eV per atom on average, and a compound carries its elements' errors in proportion.", "The states at the Fermi level are averaged over about 0.1 eV.", "A label such as V1 counts that element's sites, in the structure's order.", "Our list of phases has no other structure of this formula, so none was compared."], "values": {"formation_energy_eV_per_atom": -0.661, "energy_above_hull_meV_per_atom": 7, "cohesive_energy_eV_per_atom": 5.81, "band_gap_eV": 0.0, "states_at_fermi_level_per_eV_per_atom": 0.67, "unenhanced_sommerfeld_coefficient_mJ_per_K2_per_mol_of_atoms": 1.57, "density_g_per_cm3": 6.04, "volume_Å3_per_atom": 11.39, "magnetic_order": "none", "dimensions_of_bonding": 3, "is_polar": false, "nearest_neighbours_Å": {"V–C": 2.03, "V–P": 2.4, "V–Ge": 2.62}, "neighbours": {"V1": "3 C at 2.07 Å, 3 P at 2.40 Å and 10 V (3 at 2.77, 6 at 3.03 and 1 at 3.28 Å) [VC₃P₃ octahedron, angles 78 to 94°]", "V2": "3 C at 2.03 Å, 3 Ge at 2.62 Å and 9 V (3 at 2.77 and 6 at 3.03 Å)", "Ge": "6 V at 2.62 Å and 6 Ge at 3.03 Å", "C": "6 V (3 at 2.03 and 3 at 2.07 Å)", "P": "6 V at 2.40 Å"}, "lowest_mixture_of_other_formulas": [{"formula": "V4CP2", "space_group": "P-62m", "share_of_atoms": 0.438, "formation_energy_eV_per_atom": -0.853, "structure_is_from": "the Materials Project"}, {"formula": "V6C5", "space_group": "P3_112", "share_of_atoms": 0.344, "formation_energy_eV_per_atom": -0.662, "structure_is_from": "the Materials Project"}, {"formula": "V2GeC", "space_group": "P6_3/mmc", "share_of_atoms": 0.125, "formation_energy_eV_per_atom": -0.536, "structure_is_from": "the Materials Project"}, {"formula": "Ge", "share_of_atoms": 0.094}], "energy_above_that_mixture_meV_per_atom": 7}, "structure": {"cell": {"a": 3.029, "c": 11.461}, "sites": [["V", "2g", 0, 0, 0.3567], ["V", "2h", "1/3", "2/3", 0.1699], ["Ge", "1a", 0, 0, 0], ["C", "2i", "2/3", "1/3", 0.2596], ["P", "1d", "1/3", "2/3", 0.5]], "relaxed_in": "r²SCAN", "before_relaxation": {"source": "a calculated one from the Open Quantum Materials Database", "space_group": "P-6m2", "cell": {"a": 3.029, "c": 11.581}, "sites": [["V", "2g", 0, 0, 0.3565], ["V", "2h", "1/3", "2/3", 0.1711], ["Ge", "1a", 0, 0, 0], ["C", "2i", "2/3", "1/3", 0.2602], ["P", "1d", "1/3", "2/3", 0.5]]}}, "notes_on_the_results": {"notes": ["Through its 3 C and 3 P, V1 shares a face with 1 V, edges with 9 V, and corners with 9 V (V–C/P–V 137 to 178°). Through its 3 C, V2 shares edges with 3 V, and corners with 9 V (V–C–V 97 to 178°). That count leaves out Ge.", "The formation energy is relative to bcc V, diamond Ge, graphite and black P (measured enthalpies usually start from red P or else from white P, which lies higher).", "No lower state came from starting with parallel or opposed spins."]}, "run_times": {"relaxation_and_ground_state": ["The learned potential PET-OMat, first guess at the structure, which DFT may not use (8 atoms): 8 s on 4 vCPUs (AMD EPYC).", "r²SCAN single point, 13 runs: from 7 s (8 atoms, 432 k-points, spin-polarised, light settings) to 32 s (16 atoms, 288 k-points, spin-polarised, light settings) on 4 vCPUs (AMD EPYC), summing to 2.8 min.", "r²SCAN single point, 3 runs (16 atoms, 288 k-points, spin-polarised, light settings): 10 to 17 s each on 16 vCPUs (AMD EPYC), summing to 43 s.", "r²SCAN relaxation (8 atoms, 576 k-points, 6 steps): 21 s on 4 vCPUs (AMD EPYC).", "r²SCAN single point with band energies (8 atoms, 676 k-points, bands at 216 k-points): 16 s on 4 vCPUs (AMD EPYC).", "Together these used 26 vCPU-minutes."]}}